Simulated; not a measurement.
{"formula": "Cu2CdSnSe4", "space_group": "I-42m", "property": "Seebeck coefficient against doping and temperature", "of": {"carriers": "electrons"}, "method": {"name": "Boltzmann equation at a constant relaxation time, on r²SCAN's bands with spin–orbit coupling", "program": "The DFT code and BoltzTraP2 26.3.1", "known_error": "In our tests on six undoped semimetals at 300 K, it had the wrong sign in four, and missed the measured coefficients by 9 to 177 μV/K. In our tests on 18 doped crystals with gaps under 1 eV in r²SCAN, it missed 76 measured coefficients by 24 μV/K in the median, and nine in ten by under 100."}, "notes": ["BoltzTraP2 interpolated the bands from 142 k-points that symmetry leaves distinct, and misses further points near the edges by about 2 meV.", "The undoped values hang on the gap, and the coefficient above all on the assumption that electrons and holes have the same relaxation time.", "Each mass is that of one parabolic band with as many electrons and the same conductivity or Seebeck coefficient. Those are of the electrons alone, and count the undoped crystal's own among them.", "The values without an axis are for grains of all orientations side by side.", "While one sign of carrier conducts, the coefficient depends on how the relaxation time changes with energy, and not on its length. The second set of values has scattering in proportion to the density of states, which in doped crystals missed measurements by more, nearly always falling short, and sometimes had the wrong sign.", "Doping only moves the Fermi level in the static crystal's bands, which is crude at 10²¹ per cm³. Phonon drag and polarons are left out, and whether the crystal can be so doped or so heated isn't calculated.", "The remaining notes are on the crystal's structure and ground state.", "r²SCAN puts Cu's and Ag's filled d levels too high, so such a compound's gap is typically 0.6 to 1.1 eV too narrow, and can close."], "caution": "Some of these results are doubtful; see the notes after them.", "structure": {"cell": {"a": 5.853, "c": 11.466}, "sites": [["Cu", "4d", 0, 0.5, 0.25], ["Cd", "2a", 0, 0, 0], ["Sn", "2b", 0, 0, 0.5], ["Se", "8i", 0.2441, 0.2441, 0.3595]], "relaxed_in": "r²SCAN", "starting_structure": "a measured one from the Crystallography Open Database"}, "values": {"net_doping_per_cm3": [1e+18, 1e+19, 1e+20, 1e+21], "seebeck_coefficient_microvolt_per_K": {"300 K": [-77, -55, -41, null], "600 K": [-58, -85, -79, null], "900 K": [-51, -75, -113, null]}, "seebeck_coefficient_with_scattering_by_density_of_states_microvolt_per_K": {"300 K": [-34, -3, 40, null], "600 K": [-32, -15, 38, null], "900 K": [-25, -18, 30, null]}, "seebeck_coefficient_by_axis_microvolt_per_K": {"a": {"300 K": [-75, -55, -44, null], "600 K": [-53, -85, -85, null], "900 K": [-46, -73, -122, null]}, "c": {"300 K": [-79, -54, -37, null], "600 K": [-66, -86, -69, null], "900 K": [-61, -79, -97, null]}}, "conductivity_over_relaxation_time_1e18_per_ohm_m_s": {"300 K": [0.69, 2.2, 10, null], "600 K": [1.7, 2.4, 9.8, null], "900 K": [3.3, 3.6, 9.0, null]}, "conductivity_over_relaxation_time_by_axis_1e18_per_ohm_m_s": {"a": {"300 K": [0.63, 2.0, 9.8, null], "600 K": [1.6, 2.2, 9.4, null], "900 K": [3.1, 3.4, 8.8, null]}, "c": {"300 K": [0.81, 2.5, 11, null], "600 K": [2.0, 2.7, 11, null], "900 K": [3.6, 4.0, 9.5, null]}}, "undoped_seebeck_coefficient_microvolt_per_K": {"300 K": -65, "600 K": -52, "900 K": -48}, "undoped_seebeck_coefficient_with_scattering_by_density_of_states_microvolt_per_K": {"300 K": -43, "600 K": -34, "900 K": -26}, "undoped_seebeck_coefficient_by_axis_microvolt_per_K": {"a": {"300 K": -61, "600 K": -46, "900 K": -42}, "c": {"300 K": -70, "600 K": -62, "900 K": -59}}, "undoped_conductivity_over_relaxation_time_1e18_per_ohm_m_s": {"300 K": 0.6, "600 K": 1.7, "900 K": 3.3}, "undoped_conductivity_over_relaxation_time_by_axis_1e18_per_ohm_m_s": {"a": {"300 K": 0.55, "600 K": 1.6, "900 K": 3.1}, "c": {"300 K": 0.69, "600 K": 1.9, "900 K": 3.6}}, "undoped_carriers_of_each_sign_per_cm3": {"300 K": 1.5e+18, "600 K": 6.7e+18, "900 K": 1.8e+19}, "fermi_level_above_the_conduction_band_bottom_eV": {"300 K": [0.09, 0.21, 0.5, null], "600 K": [0.15, 0.2, 0.47, null], "900 K": [0.21, 0.23, 0.42, null]}, "conductivity_mass_in_electron_masses": {"300 K": [0.083, 0.13, 0.27, null], "600 K": [0.13, 0.15, 0.29, null], "900 K": [0.19, 0.2, 0.32, null]}, "seebeck_mass_in_electron_masses": {"300 K": [0.059, 0.086, 0.3, null], "600 K": [0.088, 0.1, 0.3, null], "900 K": [0.14, 0.15, 0.31, null]}, "highest_power_factor_over_relaxation_time_1e10_W_per_m_K2_s": {"300 K": 1.8, "600 K": 7.2, "900 K": 15}, "doping_at_that_power_factor_per_cm3": {"300 K": 1e+20, "600 K": 1e+20, "900 K": 2e+20}, "seebeck_coefficient_at_that_power_factor_microvolt_per_K": {"300 K": -41, "600 K": -79, "900 K": -108}, "gap_of_these_bands_eV": 0.0}, "ground_state": {"method": "r²SCAN", "program": "dft", "energy_above_hull_meV_per_atom": 7, "magnetic_order": "none"}, "notes_on_the_results": {"notes": ["The undoped crystal's own electrons and holes change the coefficient by 10 μV/K or more up to 10¹⁸ per cm³ at 300 K, up to 10¹⁹ at 600 K and up to 10¹⁹ at 900 K, and the second set's often at heavier doping and lower temperature too. Those values hang on the gap, and on giving electrons and holes the same relaxation time. r²SCAN can close a real gap.", "The bands have next to no gap or overlap, against a gap or overlap of under 0.05 eV without spin–orbit coupling. A narrow gap or an overlap can change much with the method, and these results with it.", "Within 0.3 eV of their bottom, the conduction bands have minima at Γ (one valley).", "If the real crystal has a gap, even HSE06 may leave it too narrow or closed, since the structure was relaxed without one, which can move the bonds that set it.", "A null Seebeck coefficient at one doping is where the Fermi level would lie over 0.5 eV beyond the gap, which wasn't calculated.", "The highest power factor is sought among the dopings of 10¹⁷ to 10²¹ per cm³ that give the coefficient the carriers' own sign, and leave the Fermi level within 0.5 eV of the gap. At 300, 600 and 900 K it is still rising at one of those limits. At 300 and 600 K its coefficient is under 100 μV/K in size, so the carriers' own conduction of heat would leave a poor thermoelectric."]}, "run_times": {"this_property": ["r²SCAN+SOC single point with band energies, 4 runs (8 atoms, 245 k-points): from 57 s (bands at 27 k-points) to 2.0 min (bands at 59 k-points) on 16 vCPUs (AMD EPYC), summing to 5.8 min.", "BoltzTraP2, band interpolation and Boltzmann transport (8 atoms, 10 bands, 142 irreducible k-points): 8 s on 4 vCPUs (AMD EPYC).", "BoltzTraP2, band interpolation and search for valleys (8 atoms, 10 bands, 142 irreducible k-points): 7 s on 4 vCPUs (AMD EPYC).", "Together these used 95 vCPU-minutes."]}}